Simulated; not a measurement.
{"formula": "Ba3Sc2Cr2As2O5", "space_group": "I4/mmm", "property": "plasma frequency and Fermi velocity", "method": {"name": "r²SCAN", "program": "The DFT code and BoltzTraP2 26.3.1", "known_error": "In our tests on 28 metals, its plasma frequencies missed the measured ones by 13% in the median and were mostly too high, most of all in the magnets Fe and FeSn, at 1.7 and 2.6 times the measured."}, "notes": ["BoltzTraP2 interpolated the bands from 218 irreducible k-points. The sums over the Fermi surface are at 300 K, without spin–orbit coupling. The plasma frequency is Drude's, unscreened. All electrons are taken to have one mean free path λ, which isn't calculated. Correlations that make electrons heavier are left out.", "These are the figures of the magnetic order that is given, and can change much with that order.", "The remaining notes are on the crystal's structure and ground state.", "Without a U, r²SCAN can turn an insulating oxide or halide with moments into a metal.", "r²SCAN can give a metal moments that are too large, or that the real one lacks, and can choose the wrong order."], "structure": {"cell": {"a": 4.157, "c": 29.083}, "sites": [["Ba", "2a", 0, 0, 0], ["Ba", "4e", 0, 0, 0.1365], ["Sc", "4e", 0, 0, 0.4319], ["Cr", "4d", 0, 0.5, 0.25], ["As", "4e", 0, 0, 0.3014], ["O", "2b", 0, 0, 0.5], ["O", "8g", 0, 0.5, 0.0777]], "relaxed_in": "r²SCAN", "starting_structure": "a calculated one from the Open Quantum Materials Database"}, "values": {"plasma_frequency_eV": 1.69, "rms_fermi_velocity_1e5_m_per_s": 2.42, "resistivity_times_mean_free_path_1e-16_ohm_m2": 46.4, "lowest_plasma_frequency_eV": 0.31, "highest_plasma_frequency_eV": 2.05, "resistivity_times_mean_free_path_along_best_axis_1e-16_ohm_m2": 32.1, "resistivity_times_mean_free_path_along_worst_axis_1e-16_ohm_m2": 419}, "ground_state": {"method": "r²SCAN", "program": "dft", "energy_above_hull_meV_per_atom": 0, "magnetic_order": "antiferromagnetic"}, "notes_on_the_results": {"notes": ["The plasma frequency is 2.05 eV in the ab plane and 0.31 along c, with a root mean square of 1.69.", "The resistivity times λ is 32.1 × 10⁻¹⁶ Ω m² in the ab plane and 419 along c, with a harmonic mean of 46.4."]}, "run_times": {"this_property": ["r²SCAN single point with band energies, 5 runs (14 atoms, 392 k-points, spin-polarised): from 60 s (bands at 106 k-points) to 1.9 min (bands at 320 k-points) on 16 vCPUs, summing to 7.0 min.", "BoltzTraP2, band interpolation and Boltzmann transport, 3 runs (14 atoms, 6 bands): from 2 s (40 irreducible k-points) to 3 s (218 irreducible k-points) on 4 vCPUs, summing to 8 s.", "Together these used 1.9 vCPU-hours."]}}